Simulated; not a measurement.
{"formula": "Ba2SiS4", "space_group": "Pnma", "property": "surface energy and band edges", "of": {"face": "(1 0 1)", "termination": "2 S, with Ba at 0.12 Å and S at 0.52 Å beneath it as cut"}, "method": {"name": "r²SCAN+rVV10 on a slab, with HSE06 for the band edges that are marked so", "program": "dft", "known_error": "In our tests on ten faces, ionisation energies were on average 0.4 eV off in HSE06 and 0.8 in r²SCAN, and up to 1.1 and 1.7 too low (MgO), and seven faces' affinities 0.3 and 0.4 eV off on average, and up to 0.9 and 1.2; the surface energy is untested."}, "notes": ["The band edges are the crystal's own, and leave out the face's states in the gap.", "The cut breaks 17.8 Ba–S (3.25 to 3.61 Å) bonds per nm², besides 5.9 Ba–S (3.96 to 4.00 Å) contacts, for the two new faces together.", "The slab is bare and stoichiometric. A learned potential (PET-OMat) chose its cut and starting positions, from which r²SCAN+rVV10 relaxed it, with its middle held. A reconstruction may have been missed.", "The remaining notes are on the crystal's structure and ground state.", "The gap in r²SCAN+rVV10 is typically 20 to 30% too narrow, by our tests."], "values": {"surface_energy_J_per_m2": 0.63, "ionisation_energy_eV": 5.18, "electron_affinity_eV": 1.68, "ionisation_energy_hse06_eV": 5.55, "electron_affinity_hse06_eV": 1.47, "gap_at_face_eV": 2.61, "filled_surface_states_above_valence_top_eV": 0.54, "empty_surface_states_below_conduction_bottom_eV": 0.36, "tensile_surface_stress_averaged_over_directions_N_per_m": 0.3, "outer_atoms_move_out_from_slab_middle_A": {"S": -0.03}}, "structure": {"cell": {"a": 8.924, "b": 6.758, "c": 12.035}, "sites": [["Ba", "4c", 0.0204, 0.25, 0.1709], ["Ba", "4c", 0.367, 0.25, 0.911], ["Si", "4c", 0.2677, 0.25, 0.5759], ["S", "4c", 0.003, 0.25, 0.9024], ["S", "4c", 0.1911, 0.25, 0.409], ["S", "8d", 0.1747, 0.5058, 0.6475]], "relaxed_in": "r²SCAN+rVV10", "starting_structure": "a calculated one from the Materials Project", "slab": {"atoms": 84, "thickness_A": 21.5, "surface_cell": {"a": 6.76, "b": 14.98, "gamma": 90.0}}}, "ground_state": {"method": "r²SCAN+rVV10", "program": "dft", "energy_above_hull_meV_per_atom": 0, "magnetic_order": "none"}, "run_times": {"this_property": ["The learned potential PET-OMat, first guess at the structure, which DFT may not use (28 atoms): 9 s on 4 vCPUs (Intel Xeon).", "The learned potential PET-OMat, screening and relaxations of candidate slabs, 3 runs (at most 128 atoms): from 88 s (1 face) to 7.9 min (12 faces) on 16 vCPUs, summing to 11 min.", "r²SCAN+rVV10 relaxation in a fixed cell, 6 runs (cell with vacuum): from 17 s (28 atoms, 6 k-points, 5 steps) to 70 s (84 atoms, 6 k-points, 7 steps) on 16 vCPUs (AMD EPYC), summing to 4.3 min.", "r²SCAN+rVV10 single point, 5 runs (28 atoms): from 16 s (18 k-points) to 32 s (9 k-points, cell with vacuum) on 4 vCPUs (AMD EPYC), summing to 1.8 min.", "r²SCAN+rVV10 single point, 7 runs (cell with vacuum): from 12 s (56 atoms, 2 k-points) to 39 s (84 atoms, 6 k-points) on 16 vCPUs (AMD EPYC), summing to 2.7 min.", "r²SCAN+rVV10 single point with band energies, 3 runs (cell with vacuum): from 59 s (56 atoms, 9 k-points, bands at 16 k-points) to 1.7 min (84 atoms, 6 k-points, bands at 14 k-points) on 16 vCPUs (AMD EPYC), summing to 4.0 min.", "r²SCAN+rVV10 single point with band energies, 2 runs (28 atoms, bands at 1 k-point): 16 s (12 k-points) and 18 s (8 k-points) on 4 vCPUs (AMD EPYC).", "HSE06 single point with band energies (28 atoms, 8 k-points, bands at 5 k-points): 32 s on 32 vCPUs (AMD EPYC).", "HSE06 single point, 3 runs (cell with vacuum): from 26 s (28 atoms, 4 k-points) to 50 s (56 atoms, 2 k-points) on 16 vCPUs (AMD EPYC), summing to 2.1 min.", "Together these used 6.9 vCPU-hours.", "These runs were for 3 cuts of its faces together."]}}